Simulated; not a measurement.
{"formula": "Al2Ge2O7", "space_group": "C2/c", "property": "lattice thermal conductivity", "of": {"temperature_K": 300}, "method": {"name": "the phonons' Boltzmann equation with three-phonon, four-phonon and isotope scattering, and wave-like tunnelling between branches, on forces from r²SCAN", "program": "The DFT code, phono3py 4.13 and FourPhonon 1.3, with our own scripts for the force constants", "known_error": "In our test of r²SCAN near 300 K on 44 crystals that are bonded in three dimensions, it lay typically 13% above single crystals' measured values and 50% above polycrystals', and one in ten was off by a factor of 2."}, "notes": ["The crystal is taken as perfectly ordered, and any mixing of its elements on one kind of site, as in a solid solution, would usually lower the conductivity, and greatly if their masses differ widely.", "The conductivity is a mean over directions, for the perfect lattice as it is at 0 K, whether or not that survives to this temperature.", "The force constants were fitted to the forces in 70 randomly displaced supercells, with Born charges found by perturbation theory with r²SCAN.", "The strongest bonds set the cubic forces' share, which says little of a loosely held atom.", "The carriers' medians are weighted by the heat that each mode carries, and that of the free path needn't be the product of the other two. These medians follow whichever modes still carry the heat, so more scattering can raise them.", "Branches are counted from the lowest at each wavevector.", "The phonons' mesh has 250 wavevectors, and a listed mode's share of the heat is that of all its equivalent wavevectors together. The modes nearest Γ also stand for the longer waves that the mesh misses, so their shares, and those of the lowest frequencies, depend on the mesh.", "Tunnelling between branches is in the conductivity, and is left out of the shares of the heat and of the medians. Tunnelling isn't calculated again for any figure in grains, with one isotope or without four-phonon scattering.", "The grains' walls are taken to scatter every phonon.", "Wavevectors q are in the reciprocal axes of the conventional cell.", "The remaining notes are on the crystal's structure and ground state.", "The gap in r²SCAN is typically 20 to 30% too narrow, by our tests."], "structure": {"cell": {"a": 7.159, "b": 7.742, "c": 9.716, "beta": 110.5}, "sites": [["Al", "8f", 0.1706, 0.0769, 0.4788], ["Ge", "8f", 0.2406, 0.2518, 0.7945], ["O", "4e", 0, 0.6657, 0.25], ["O", "8f", 0.1008, 0.0831, 0.1026], ["O", "8f", 0.2111, 0.2723, 0.3714], ["O", "8f", 0.2135, 0.4314, 0.1016]], "relaxed_in": "r²SCAN", "starting_structure": "a measured one from the Crystallography Open Database"}, "values": {"conductivity_W_per_m_K": 12, "conductivity_by_axis_W_per_m_K": {"a": 12, "b": 12, "c": 12}, "principal_conductivities_W_per_m_K": [12, 12, 12], "isotopically_pure_conductivity_W_per_m_K": 12, "conductivity_in_100_nm_grains_W_per_m_K": 6.4, "lattice_thermal_diffusivity_mm2_per_s": 5.0, "isochoric_heat_capacity_MJ_per_m3_K": 2.42, "heat_carriers": {"median_free_path_nm": 110, "median_speed_km_per_s": 3.6, "median_lifetime_ps": 29, "percent_of_heat_capacity_that_carries_half_the_heat": 0.56}, "frequency_below_which_heat_is_carried_cm-1": {"50%": 62, "90%": 204}, "percent_of_heat_by_frequency_cm-1": {"0 to 50": 32, "50 to 100": 42, "100 to 150": 9, "150 to 200": 6, "200 to 250": 3, "250 to 300": 3, "over 300": 5}, "percent_of_heat_by_branch": {"1": 32, "2": 28, "3": 16, "4": 2, "5": 2, "6": 1, "7 to 66": 19}, "modes_that_carry_the_most_heat": [{"branch": 1, "at": "q = (0, 0, 1/5)", "equivalent_wavevectors": 2, "frequency_cm-1": 29, "speed_km_per_s": 4.0, "lifetime_ps": 130, "percent_of_heat": 3.6}, {"branch": 3, "at": "q = (0, 0, 1/5)", "equivalent_wavevectors": 2, "frequency_cm-1": 56, "speed_km_per_s": 7.4, "lifetime_ps": 37, "percent_of_heat": 3.4}, {"branch": 2, "at": "q = (1/5, 0, 0)", "equivalent_wavevectors": 2, "frequency_cm-1": 39, "speed_km_per_s": 3.9, "lifetime_ps": 88, "percent_of_heat": 3.1}, {"branch": 2, "at": "q = (0, 1/5, 1/5)", "equivalent_wavevectors": 4, "frequency_cm-1": 49, "speed_km_per_s": 4.2, "lifetime_ps": 50, "percent_of_heat": 3.0}, {"branch": 1, "at": "q = (1/5, 0, −1/5)", "equivalent_wavevectors": 2, "frequency_cm-1": 40, "speed_km_per_s": 4.2, "lifetime_ps": 75, "percent_of_heat": 3.0}, {"branch": 3, "at": "q = (1/5, 0, 0)", "equivalent_wavevectors": 2, "frequency_cm-1": 60, "speed_km_per_s": 5.8, "lifetime_ps": 38, "percent_of_heat": 2.9}, {"branch": 2, "at": "q = (0, 1/5, 0)", "equivalent_wavevectors": 2, "frequency_cm-1": 38, "speed_km_per_s": 4.3, "lifetime_ps": 69, "percent_of_heat": 2.8}, {"branch": 1, "at": "q = (0, 1/5, 0)", "equivalent_wavevectors": 2, "frequency_cm-1": 35, "speed_km_per_s": 4.0, "lifetime_ps": 78, "percent_of_heat": 2.7}], "heat_capacity_weighted_anharmonic_linewidth_percent_of_frequency": 1.3, "cubic_forces_at_classical_thermal_displacements_percent_of_harmonic": 14, "four_phonon_percent_of_heat_carrying_phonons_scattering": 11, "tunnelling_percent_of_conductivity": 5}, "ground_state": {"method": "r²SCAN", "program": "dft", "energy_above_hull_meV_per_atom": 28, "magnetic_order": "none"}, "notes_on_the_results": {"notes": ["The direction of the lowest principal value lies 27° from a.", "The conductivity would be 13% higher without four-phonon scattering, and unchanged in the relaxation-time approximation.", "Our own correction for the longest sound waves, which phono3py's mesh samples poorly, gives 19% of the conductivity.", "A separate calculation of its harmonic spectrum, by frozen waves, found no imaginary mode at its own wavevectors."]}, "run_times": {"this_property": ["Drawing of randomly displaced supercells: 2 s on 4 vCPUs (AMD EPYC).", "r²SCAN single point, 64 runs: from 8 s (88 atoms, 4 k-points) to 24 s (110 atoms, 2×2×2 k-mesh) on 16 vCPUs (AMD EPYC), summing to 14 min.", "r²SCAN single point, 10 runs: from 13 s to 17 s (both of those: 66 atoms, 4 k-points) on 4 vCPUs, summing to 2.5 min.", "r²SCAN DFPT permittivity and Born charges with their ground state (22 atoms, 45 k-points, 45-point k-mesh for the density and further k-points of its own for the field's response): 11 s on 16 vCPUs (AMD EPYC).", "phono3py and FourPhonon, phonon Boltzmann transport with three-phonon scattering and randomly sampled four-phonon processes, after a fit of force constants to given forces (22 atoms, 250 three-phonon q-points): 4.8 min on 16 vCPUs (Intel Xeon).", "Together these used 5.2 vCPU-hours."]}}